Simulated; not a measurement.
{"formula": "Rb3ScU2S6", "space_group": "C2/m", "property": "magnetic ground state among collinear orders", "method": {"name": "r²SCAN+rVV10", "program": "dft", "known_error": "On compounds of Ce, Yb and the actinides in our tests, it told rightly whether a magnet has a net moment or is an antiferromagnet in 29 of 41, and gave moments to 30 of 43 that have no magnetic order. Its competing phases and elements may have used any of our builds. Put on one zero, their energies agreed within 0.13 meV per atom in nine of ten, but about one magnetic run in fifty ended in another state."}, "notes": ["The moments are spins alone, and a site's is that within a sphere whose radius is about 0.4 of its atom's shortest bond.", "The values with spin–orbit coupling rest on a further run, with no atom moved and the spins started along c. All the others leave it out. A small change in an actinide's spin doesn't show that the coupling matters little.", "The polarisation is averaged over about 0.1 eV.", "A partly filled 5f shell has several states in r²SCAN, and a calculation can end in one that is up to 0.1 eV per atom above the lowest, with another gap and another ranking of the magnetic orders.", "The moments on uranium are the spins alone, without the orbital moment, which opposes the spin and is usually as large or larger. The real moments on uranium, and their order, may be quite different, or they may vanish.", "r²SCAN+rVV10 can give a metal moments that are too large, or that the real one lacks, and can choose the wrong order."], "caution": "Some of these results are doubtful; see the notes after them.", "structure": {"cell": {"a": 7.015, "b": 12.134, "c": 7.975, "beta": 107.07}, "sites": [["Rb", "2a", 0, 0, 0], ["Rb", "4g", 0, 0.3311, 0], ["Sc", "2d", 0, 0.5, 0.5], ["U", "4h", 0, 0.1662, 0.5], ["S", "4i", 0.2488, 0, 0.6943], ["S", "8j", 0.2225, 0.3418, 0.6931]], "relaxed_in": "r²SCAN+rVV10", "starting_structure": "a calculated one from the Alexandria database"}, "values": {"magnetic_order": "ferromagnetic", "kind_of_order_is_decided_in_this_method": false, "net_moment_μB_per_formula_unit": 6.0, "magnetisation_T": 0.22, "site_moments_μB": {"Sc": 0.13, "U": 2.52}, "spin_polarisation_at_fermi_level_percent": 100, "whole_band_gap_of_the_insulating_spin_eV": 2.91, "with_spin_orbit": {"sizes_of_spin_moments_μB": {"U": 2.37}, "net_spin_moment_μB_per_formula_unit": 5.77}, "without_it_on_the_same_k_points": {"sizes_of_spin_moments_μB": {"U": 2.53}, "net_spin_moment_μB_per_formula_unit": 6.0}, "list_of_orders": [{"order": "parallel spins", "energy_meV_per_magnetic_atom": 0}, {"order": "spins opposed in none of the U–U pairs at 4.04 Å, half at 4.06 Å and none at 7.96 Å", "energy_meV_per_magnetic_atom": 0.6}, {"order": "spins opposed in none of the U–U pairs at 4.04 Å, half at 4.06 Å and all at 7.96 Å", "energy_meV_per_magnetic_atom": 1.0}, {"order": "spins opposed in none of the U–U pairs at 4.04 Å, none at 4.06 Å and all at 7.96 Å", "energy_meV_per_magnetic_atom": 1.4}, {"order": "spins opposed in all of the U–U pairs at 4.04 Å, half at 4.06 Å and none at 7.96 Å", "energy_meV_per_magnetic_atom": 12.5}]}, "ground_state": {"method": "r²SCAN+rVV10", "program": "dft", "energy_above_hull_meV_per_atom": 10}, "notes_on_the_results": {"notes": ["By their coarse meshes of k-points, the list's energies can be several meV off.", "The magnetic order is undecided, since an order that lay near or below parallel spins in rougher runs has no final run on this structure. The values are for the lowest that has one.", "This is the lowest state found from 14 collinear starts. The list's distances and energies, per U, are from rougher runs with fewer k-points, on the structure to which parallel spins first relaxed. With the two compared states relaxed and with the full k-points, the best other state (spins opposed in none of the pairs at 4.04 Å, half at 4.06 Å and all at 7.96 Å) lies 17.3 meV per U higher. The list leaves out further states, from +3.1 up.", "Parallel spins gain 17.6 meV per U by a distortion that changes the crystal's symmetry, to which an opposed order led. Much of that gain may come from another filling of the f orbitals, and not from the atoms' moves.", "Another order, which lay 0.6 meV per U above parallel spins in the rougher runs, has no final run on this state's structure. So their lead may be smaller.", "It is a half-metal, with its gap in the minority spin. r²SCAN puts the filled 5f levels of uranium too high and the empty ones too low, which can close a gap, and then makes its magnetic order and spin polarisation unreliable.", "The ground state's bands, in r²SCAN+rVV10, touch or overlap only slightly, and that functional can close a real gap.", "Spin–orbit coupling takes the ground state's density of states at the Fermi level from 0.10 to 0.03 per eV per atom."]}}